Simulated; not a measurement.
{"material": "amorphous Fe₃₉Co₃₁B₃₀", "nominal_atomic_percent": {"B": 30.0, "Co": 31.0, "Fe": 39.0}, "how_its_cells_were_made": "The learned potential PET-OMat-S 1.0 cooled 4 melts of about 99 atoms (starting temperature 2400 to 2700 K) at 66 to 74 K/ps, with its pressure corrected to DFT's, to 45% of their starting temperature, and then to 300 K in a few ps. VASP, in r²SCAN at one k-point, with collinear spin from a ferromagnetic start, then relaxed each glass's atoms and volume at 0 K. So fast a quench leaves more disorder than a real glass has, and the composition may really crystallise or unmix.", "cell": "Number 4 of 4. One cell's values scatter about the glass's.", "atoms_in_the_cell": {"B": 30, "Co": 32, "Fe": 40}, "structure": {"method": "A learned potential's quench, relaxed in r²SCAN by VASP.", "cubic_cell_side_angstrom": 9.919, "positions_angstrom": {"B": [[1.02, 6.0, 4.38], [8.81, 4.58, 7.46], [1.76, 4.61, 9.77], [8.64, 0.42, 1.96], [4.54, 7.21, 8.28], [6.6, 9.89, 1.05], [1.35, 8.53, 2.07], [7.17, 6.48, 5.54], [3.07, 8.1, 2.12], [5.51, 8.01, 5.57], [1.88, 2.78, 5.48], [2.36, 0.87, 5.07], [2.87, 6.2, 4.85], [7.91, 6.45, 2.67], [4.81, 5.55, 7.24], [0.36, 7.9, 7.72], [9.6, 8.87, 1.57], [4.45, 3.26, 2.33], [8.33, 1.84, 8.98], [2.3, 0.19, 8.51], [0.0, 5.87, 0.44], [5.07, 0.53, 3.71], [7.97, 3.42, 2.76], [8.26, 0.55, 5.01], [4.91, 9.67, 0.23], [4.97, 1.39, 7.19], [8.37, 5.08, 5.58], [3.09, 3.52, 9.43], [0.27, 3.02, 4.73], [4.29, 6.77, 2.21]], "Co": [[8.39, 4.95, 1.45], [7.74, 8.22, 1.69], [8.41, 0.09, 0.02], [4.99, 3.17, 0.27], [2.23, 7.92, 8.5], [7.47, 8.61, 5.47], [8.83, 1.78, 3.52], [5.21, 5.97, 5.36], [0.81, 0.57, 1.5], [6.82, 4.83, 6.96], [6.45, 7.45, 3.72], [1.37, 6.83, 6.27], [3.72, 7.42, 6.49], [9.77, 2.67, 1.56], [7.0, 0.12, 3.21], [3.18, 4.56, 6.05], [8.77, 6.59, 6.89], [6.33, 8.28, 9.54], [9.47, 2.64, 7.55], [1.03, 4.64, 1.72], [9.44, 4.53, 3.65], [6.15, 6.46, 1.47], [8.2, 3.05, 5.42], [1.35, 1.94, 9.45], [7.24, 3.69, 9.19], [4.14, 9.33, 8.27], [9.88, 6.89, 2.29], [8.22, 0.63, 7.06], [8.18, 8.45, 8.14], [6.3, 7.12, 7.31], [0.42, 4.61, 5.96], [6.28, 1.12, 5.36]], "Fe": [[2.79, 9.59, 0.63], [0.35, 1.17, 5.66], [8.0, 6.11, 9.21], [5.58, 5.54, 9.28], [3.79, 2.29, 4.13], [4.12, 7.78, 4.04], [3.62, 4.96, 1.12], [6.2, 2.55, 3.5], [7.04, 4.99, 3.97], [0.62, 5.84, 8.36], [4.43, 4.98, 3.5], [2.36, 6.34, 2.87], [9.85, 7.88, 9.74], [2.0, 4.19, 3.86], [4.15, 7.52, 0.26], [4.95, 1.28, 1.71], [3.05, 0.1, 3.08], [6.22, 1.07, 9.12], [6.22, 4.22, 1.78], [6.07, 9.44, 7.15], [6.85, 2.43, 7.3], [1.35, 1.75, 3.5], [9.42, 9.22, 3.63], [9.61, 3.89, 9.49], [7.44, 2.09, 1.18], [3.14, 5.6, 8.49], [4.67, 3.46, 7.91], [2.62, 2.57, 1.56], [2.01, 9.32, 6.59], [5.36, 3.51, 5.58], [1.75, 3.66, 7.75], [4.16, 9.84, 5.53], [1.92, 6.73, 0.61], [9.66, 8.83, 5.99], [2.92, 1.66, 6.96], [9.02, 6.85, 4.5], [1.75, 8.29, 4.34], [3.74, 1.51, 9.24], [5.15, 8.79, 2.12], [0.29, 0.14, 8.28]]}}, "density": {"method": "The volume that VASP's r²SCAN gave after the learned potential's quench.", "known_error": "Against 31 measured amorphous metals it was 3% high on average, and its root-mean-square error in a change was 9%.", "g_per_cm3": 7.56}}